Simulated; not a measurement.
{"formula": "B6O", "space_group": "R-3m", "property": "relaxed structure and ground state", "method": {"name": "PBE+D3", "program": "dft", "in_general": "The crystal is relaxed with density functional theory in a plane-wave PAW code, using PBE+D3, with spin. That is PBE, a GGA functional, with the D3(BJ) correction for dispersion forces. DFT starts from a learned potential's guess (PET-MAD or PET-OMat) where that lies near the starting structure, and from the starting structure too where the guess goes far. A few collinear magnetic orders are tried wherever a moment survives, and the relaxation keeps the starting symmetry unless such an order lowers it. All this is at 0 K, for perfectly ordered crystals, without zero-point energy, spin–orbit coupling or a Hubbard U."}, "values": {"volume_Å3_per_atom": 7.25, "density_g_per_cm3": 2.65, "formation_energy_eV_per_atom": -0.706, "band_gap_eV": 1.93, "least_direct_gap_eV": 1.93, "magnetic_order": "none"}, "structure": {"cell": {"a": 5.363, "c": 12.221}, "sites": [["B", "18h", 0.1103, 0.8897, 0.3873], ["B", "18h", 0.1582, 0.8418, 0.1403], ["O", "6c", 0, 0, 0.1211]], "relaxed_in": "PBE+D3", "starting_structure": "a measured one from the Crystallography Open Database", "before_relaxation": {"space_group": "R-3m", "cell": {"a": 5.374, "c": 12.331}, "sites": [["B", "18h", 0.1123, 0.8877, 0.3877], ["B", "18h", 0.152, 0.848, 0.138], ["O", "6c", 0, 0, 0.125]]}}, "measured": ["Measured at an unlisted temperature: a = 5.374 Å and c = 12.331 Å (AIP Conference Proceedings 231, 201, 1991; COD 1540089). The relaxed volume is 1.3% smaller. In the measured cell, the relaxed fractional coordinates put every atom within 0.07 Å of its measured place."], "notes_on_the_results": {"notes": ["Relaxed B₆O: space group R-3m, 14 atoms in the primitive cell, 7.25 Å³ per atom, 2.65 g/cm³", "Neighbours: B1 has 6 B at 1.68 to 1.80 Å. B2 has 1 O at 1.49 Å and 5 B (2 at 1.75, 2 at 1.77 and 1 at 1.80 Å). O has 3 B at 1.49 Å.", "Formation energy: −0.706 eV per atom, from α-rhombohedral B (space group R-3m) and O₂ molecules.", "Magnetism: no moments survive from a start with parallel spins.", "Band gap (PBE+D3): 1.93 eV, direct, at the zone-boundary point k = (0, 0, 1.5). Here k is in the reciprocal axes of the conventional cell."]}, "run_times": {"this_calculation": ["PBE+D3 single point, 2 runs (14 atoms): 9 s (108 k-points, spin-polarised) and 10 s (432 k-points) on 4 vCPUs (AMD EPYC).", "PBE+D3 relaxation (14 atoms, 108 k-points, 6 steps): 11 s on 4 vCPUs (AMD EPYC).", "PBE+D3 single point with band energies, 2 runs (14 atoms, 108 k-points): 5 s (bands at 8 k-points) and 8 s (bands at 66 k-points) on 4 vCPUs (AMD EPYC).", "s-dftd3, D3 dispersion energies at several volumes (14 atoms): 1 s on 4 vCPUs (Intel Xeon).", "Together these used 2.9 vCPU-minutes."]}}